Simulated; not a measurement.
{"material": "amorphous Si₅₈Al₁₇Ge₁₃Y₁₂ oxide", "family": "silicate glasses and oxynitrides", "design": {"base": "Si", "second": "Y", "second_percent": 12, "third": "Al", "third_percent": 17, "fourth": "Ge", "fourth_percent": 13, "nitrogen": 0}, "nominal_atomic_percent": {"Al": 5.95, "Ge": 4.55, "O": 64.97, "Si": 20.32, "Y": 4.2}, "method": "One cell of this glass, which learned potentials quenched from the melt and DFT then relaxed. One cell's values scatter about the glass's. Springs kept the hot anions from pairing. So fast a quench leaves more disorder than a real glass has, and the composition may really crystallise or unmix. VASP then calculated the cells in r²SCAN+rVV10 at one k-point, without spin. A cell counts as relaxed if no force is over 0.15 eV/Å. A learned potential proposes how the ions follow a strain or a field, and directions in which it slides are pinned. That can leave one cell's modulus a fifth too high. The moduli are Voigt's averages, an upper bound. Neighbours are counted within 1.32 times the cation's usual distance to its three nearest anions, and their means are over the cations. The mean bond length averages each kind of bond's median. The formation energy is from the elements' crystals and molecules, whose runs had their own cutoff and k-meshes, with no correction. The electrons' responses are plain r²SCAN's. The spectrum is of independent electrons on a finer mesh, with the empty bands raised by HSE06's shift. Tauc's line is fitted where α is 30,000 to 200,000 per cm, and no gap is given where it ends well below the cells' lowest transitions. The index is at 633 nm, from ε∞ in a finite field, with that spectrum's dispersion.", "check_against_measurements": {"summary": "Against measurements on dense films and bulk glasses of oxides and oxynitrides, this method's mean error, and its root-mean-square error in a change, were: density 1% low and 5% (45 cases); Young's modulus 18% low and 21% (29 cases); index 1% high and 3% (34 cases); dielectric constant κ 3% low and 37% (76 cases); Tauc gap 13% low and 23% (31 cases, and 1 with no value). Over amorphous materials of all sorts, they were 1% high and 2% for 50 bond lengths, and 1% high and 13% for 53 coordination numbers. No formation energy or thermal conductivity was compared.", "properties": {"density": {"bar": "met", "least_change_taken_as_resolved": "12%"}, "Young's modulus": {"bar": "missed, with an error in a change of 21% (23% among films), against a bar of 11% and 64% for predicting no change", "least_change_taken_as_resolved": "26%"}, "refractive index": {"bar": "missed, with an error in a change of 4.1% among films, against a bar of 3.5% and 19% for predicting no change", "least_change_taken_as_resolved": "7%"}, "dielectric constant κ": {"bar": "missed, with an error in a change of 37% (45% among films), against a bar of 15% and 90% for predicting no change", "least_change_taken_as_resolved": "45%"}, "Tauc gap": {"bar": "missed, with an error in a change of 23%, against a bar of 9% and 39% for predicting no change", "least_change_taken_as_resolved": "26%"}, "mean bond length": {"bar": "missed, with an error in a change of 2.7% among films, against a bar of 2% and 22% for predicting no change", "least_change_taken_as_resolved": "4%"}, "mean coordination number": {"bar": "missed, with an error in a change of 13% (15% among films), against a bar of 10% and 69% for predicting no change", "least_change_taken_as_resolved": "17%"}}}, "atoms_in_the_cell": {"Al": 6, "Ge": 5, "O": 65, "Si": 20, "Y": 4}, "density_g_per_cm3": 3.064, "youngs_modulus_gpa": 66.801, "mean_coordination": 4.286, "mean_bond_length_angstrom": 1.79, "formation_energy_ev_per_atom": -2.908, "bulk_modulus_gpa": 39.595, "shear_modulus_gpa": 27.404, "failures": [], "structure_from_the_learned_potential": {"cubic_cell_side_angstrom": 11.052, "positions_angstrom": {"Al": [[4.86, 4.448, 6.864], [9.963, 1.567, 6.088], [2.695, 6.279, 8.289], [8.8, 1.102, 3.394], [4.969, 10.347, 5.718], [4.167, 10.276, 1.123]], "Ge": [[2.232, 5.025, 2.732], [10.29, 8.611, 3.308], [0.833, 5.32, 6.235], [7.851, 4.285, 3.024], [6.749, 5.759, 0.299]], "O": [[9.499, 4.687, 2.883], [6.497, 8.216, 8.001], [6.69, 8.659, 2.425], [8.798, 4.069, 8.96], [10.526, 7.829, 10.854], [6.549, 10.144, 5.023], [0.854, 3.943, 3.104], [10.613, 9.733, 1.987], [1.612, 5.944, 9.58], [8.308, 9.175, 0.532], [2.366, 5.226, 1.028], [5.518, 2.649, 0.501], [5.909, 10.582, 0.839], [1.783, 8.768, 9.699], [3.109, 10.69, 10.884], [10.707, 5.558, 4.942], [4.394, 8.843, 6.489], [1.939, 6.615, 6.68], [3.518, 10.268, 4.621], [10.837, 4.768, 7.478], [1.767, 3.973, 5.588], [7.207, 5.023, 4.51], [6.334, 3.377, 6.723], [2.463, 2.267, 7.726], [9.335, 1.506, 10.109], [4.375, 9.49, 9.041], [4.203, 7.02, 8.428], [9.942, 3.086, 5.036], [5.555, 6.936, 0.758], [8.324, 6.552, 11.039], [4.661, 2.806, 9.049], [8.416, 6.456, 7.484], [1.665, 10.857, 2.803], [6.85, 4.778, 1.738], [7.908, 2.557, 2.959], [8.478, 9.197, 6.646], [7.059, 2.226, 9.399], [2.33, 6.471, 3.623], [8.857, 9.253, 4.051], [3.46, 3.941, 3.429], [3.436, 4.644, 7.946], [10.579, 10.198, 9.711], [8.969, 2.118, 7.436], [0.307, 0.761, 0.634], [5.058, 5.82, 5.876], [0.433, 0.941, 6.585], [4.085, 8.725, 1.981], [10.755, 7.788, 8.363], [2.333, 3.518, 10.141], [0.526, 8.5, 4.418], [2.278, 10.769, 8.18], [9.564, 7.386, 2.24], [7.792, 0.099, 2.352], [5.331, 6.8, 3.485], [0.614, 1.46, 9.186], [8.804, 0.509, 5.151], [10.471, 1.126, 3.069], [5.837, 1.937, 4.342], [2.575, 1.666, 4.421], [5.148, 0.793, 6.61], [4.032, 0.505, 2.399], [4.144, 3.151, 5.845], [7.063, 7.412, 5.483], [10.995, 4.628, 10.934], [6.224, 4.729, 10.053]], "Si": [[5.364, 7.766, 2.159], [1.411, 1.045, 7.855], [8.607, 2.462, 9.021], [10.721, 0.681, 10.212], [5.534, 2.154, 5.872], [8.115, 9.987, 5.265], [6.142, 6.293, 4.795], [1.501, 4.795, 10.759], [0.243, 0.14, 2.114], [5.882, 3.086, 10.088], [7.219, 9.88, 1.507], [0.144, 8.698, 9.569], [10.586, 4.222, 3.975], [2.883, 9.964, 9.476], [2.906, 3.195, 4.761], [2.945, 0.338, 3.593], [7.679, 7.792, 6.966], [3.138, 3.238, 8.801], [4.888, 8.379, 7.987], [9.185, 7.811, 0.718]], "Y": [[8.651, 4.402, 6.744], [5.964, 1.562, 2.202], [10.139, 5.876, 9.346], [2.523, 8.087, 4.915]]}}, "structure_relaxed_by_dft": {"cubic_cell_side_angstrom": 11.04, "positions_angstrom": {"Al": [[4.861, 4.444, 6.879], [9.952, 1.563, 6.074], [2.687, 6.284, 8.283], [8.786, 1.105, 3.392], [4.969, 10.34, 5.718], [4.158, 10.277, 1.128]], "Ge": [[2.246, 5.01, 2.727], [10.28, 8.592, 3.305], [0.831, 5.318, 6.229], [7.85, 4.289, 3.016], [6.724, 5.748, 0.293]], "O": [[9.502, 4.682, 2.86], [6.502, 8.209, 8.009], [6.688, 8.646, 2.418], [8.776, 4.06, 8.946], [10.513, 7.813, 10.839], [6.546, 10.129, 5.026], [0.867, 3.926, 3.097], [10.602, 9.719, 1.983], [1.603, 5.935, 9.568], [8.299, 9.166, 0.521], [2.372, 5.222, 1.022], [5.466, 2.652, 0.486], [5.899, 10.573, 0.833], [1.785, 8.752, 9.682], [3.092, 10.688, 10.88], [10.695, 5.549, 4.928], [4.401, 8.838, 6.492], [1.94, 6.619, 6.671], [3.524, 10.262, 4.621], [10.824, 4.75, 7.471], [1.773, 3.975, 5.584], [7.214, 5.028, 4.507], [6.344, 3.382, 6.722], [2.447, 2.269, 7.701], [9.31, 1.493, 10.099], [4.378, 9.483, 9.046], [4.2, 7.015, 8.429], [9.927, 3.078, 5.025], [5.532, 6.928, 0.761], [8.301, 6.542, 11.025], [4.647, 2.81, 9.004], [8.411, 6.439, 7.486], [1.667, 10.851, 2.799], [6.828, 4.766, 1.735], [7.9, 2.557, 2.95], [8.482, 9.192, 6.65], [7.037, 2.216, 9.391], [2.342, 6.454, 3.626], [8.854, 9.237, 4.054], [3.48, 3.935, 3.433], [3.416, 4.648, 7.933], [10.573, 10.183, 9.701], [8.964, 2.106, 7.426], [0.31, 0.763, 0.629], [5.062, 5.814, 5.888], [0.431, 0.919, 6.56], [4.076, 8.729, 1.99], [10.738, 7.777, 8.343], [2.318, 3.506, 10.125], [0.534, 8.479, 4.411], [2.279, 10.76, 8.174], [9.541, 7.371, 2.236], [7.791, 0.1, 2.347], [5.325, 6.804, 3.495], [0.599, 1.459, 9.16], [8.791, 0.512, 5.143], [10.457, 1.127, 3.064], [5.841, 1.93, 4.342], [2.577, 1.666, 4.429], [5.147, 0.793, 6.618], [4.033, 0.519, 2.398], [4.153, 3.15, 5.85], [7.061, 7.413, 5.488], [10.973, 4.617, 10.93], [6.196, 4.724, 10.026]], "Si": [[5.351, 7.761, 2.163], [1.404, 1.041, 7.833], [8.585, 2.451, 9.007], [10.704, 0.681, 10.199], [5.541, 2.153, 5.876], [8.113, 9.976, 5.267], [6.141, 6.29, 4.802], [1.493, 4.788, 10.749], [0.244, 0.14, 2.11], [5.855, 3.079, 10.062], [7.213, 9.873, 1.499], [0.144, 8.681, 9.556], [10.58, 4.212, 3.961], [2.882, 9.955, 9.471], [2.916, 3.195, 4.767], [2.947, 0.344, 3.592], [7.686, 7.784, 6.971], [3.117, 3.24, 8.779], [4.894, 8.371, 7.989], [9.169, 7.795, 0.711]], "Y": [[8.635, 4.396, 6.725], [5.961, 1.582, 2.19], [10.115, 5.858, 9.332], [2.536, 8.077, 4.909]]}}, "run_times": ["melt and quench on the learned potential PET-MAD-S 1.6 (with VASP's single points, to correct its pressure), 6 runs (97 to 100 atoms): 5,513 to 13,666 s each on 4 vCPUs (AMD EPYC).", "r²SCAN+rVV10 relaxation in VASP, 6 runs (97 to 100 atoms): 513 to 1,332 s each on 16 vCPUs (AMD EPYC, Intel Xeon).", "r²SCAN response to a field in VASP, 4 runs (97 to 100 atoms): 961 to 1,974 s each on 16 vCPUs (AMD EPYC, Intel Xeon).", "r²SCAN+rVV10 force constants in VASP, 4 runs (97 to 100 atoms): 909 to 1,380 s each on 16 vCPUs (AMD EPYC, Intel Xeon).", "r²SCAN+rVV10 elastic constants in VASP, 6 runs (97 to 100 atoms): 1,194 to 2,315 s each on 16 vCPUs (AMD EPYC, Intel Xeon).", "HSE06 levels in VASP, 4 runs (97 to 100 atoms): 211 to 485 s each on 16 vCPUs (AMD EPYC).", "r²SCAN optical spectrum in VASP, 4 runs (97 to 100 atoms): 515 to 748 s each on 16 vCPUs (AMD EPYC, Intel Xeon).", "r²SCAN response to a field in VASP (again, by damped steps, as the Born charges had missed their sum rule) (100 atoms): 3,288 s on 16 vCPUs (AMD EPYC)."]}